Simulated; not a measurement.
{"formula": "Zn2NF", "space_group": "Pna2_1", "property": "refractive index and optical absorption", "method": {"name": "r²SCAN by independent particles, moved to HSE06's gap, without excitons, local fields, phonons or spin–orbit coupling", "program": "dft", "known_error": "In our tests on 54 crystals with direct gaps over 1.2 eV, it missed the refractive index measured below the gap by 3% on average, while Abbe numbers were about a quarter too high, and absorption near the edge was often only half the measured."}, "notes": ["The onsets share the error of HSE06's gap. In our tests on 150 semiconductors to which it gave 1 to 4 eV, HSE06 missed the measured gap by 0.3 eV on average, and was up to about 1 eV too narrow in ionic ones.", "The remaining notes are on the crystal's structure and ground state.", "The gap in r²SCAN is typically 20 to 30% too narrow, by our tests."], "caution": "The crystal's structure or ground state is in some doubt; see the notes after the results.", "values": {"refractive_index_at_long_wavelengths": 1.8, "electronic_permittivity": 3.24, "refractive_index_at_589_nm": 1.85, "refractive_index_at_589_nm_by_polarisation": {"along a": 1.84, "along b": 1.84, "along c": 1.87}, "birefringence_at_long_wavelengths": 0.033, "birefringence_at_589_nm": 0.03, "abbe_number": 21, "onset_of_direct_absorption_at_1_per_μm_eV": 3.41, "onset_above_band_gap_eV": 0.26, "onset_of_direct_absorption_at_10_per_μm_eV": 4.55, "direct_absorption_at_589_nm_per_μm": 0, "efficiency_of_an_ideal_solar_cell_0.5_μm_thick_by_direct_absorption_percent": 1.6}, "structure": {"cell": {"a": 5.866, "b": 7.356, "c": 6.004}, "sites": [["Zn", "4a", 0.0285, 0.0037, 0], ["Zn", "4a", 0.0877, 0.6522, 0.2461], ["N", "4a", 0.0846, 0.1242, 0.7369], ["F", "4a", 0.0782, 0.5373, 0.5702]], "relaxed_in": "r²SCAN", "starting_structure": "a guess, made by putting other elements into another crystal's structure, and relaxing or resizing it with learned potentials"}, "ground_state": {"method": "r²SCAN", "program": "dft", "energy_above_hull_meV_per_atom": 8, "magnetic_order": "none"}, "notes_on_the_results": {"notes": ["Every transition is moved up by 1.12 eV, which makes the least direct gap 3.16 eV, as in HSE06. That is also its band gap.", "The transition across r²SCAN's least direct gap, at Γ, is weak: its Kane energy 2|p|²/m is 0.02 eV, as a mean over polarisations (0.00 along a, 0.00 along b and 0.05 along c). The first transition at that point whose mean Kane energy is 1 eV or more lies 0.23 eV higher.", "Some polarisation reaches 1 per μm at 3.38 eV, and at 4.09 eV all of them do, a spread of 0.71 eV. By axis, it is first reached at 3.38 eV along a, 3.87 eV along b and 4.09 eV along c.", "Up to 10 eV, the mean ε₂, smoothed, has a peak of 3.8 at 8.1 eV.", "Sunlight (AM1.5G) offers 1.2 mA/cm² above the band gap of 3.16 eV, of which a film 500 nm thick on a mirror, with no reflection at its front, absorbs 0.6. With only the radiative loss of a perfect absorber with that gap, a film's efficiency would be 1.6%.", "The remaining notes are on the crystal's structure and ground state.", "The crystal lies 8 meV per atom above another structure of this formula, one from our own calculations in space group Pbam."]}, "run_times": {"this_property": ["HSE06 single point (16 atoms, 32 k-points): 23 s on 16 vCPUs (AMD EPYC).", "r²SCAN single point with independent-particle optics, 2 runs (16 atoms, 72 k-points): 32 s (1 k-point for the optics, 25 empty bands) and 7.1 min (54 empty bands) on 4 vCPUs (AMD EPYC).", "Together these used 37 vCPU-minutes."]}}